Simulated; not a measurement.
{"what": "Modifying a surface, as before an etch: O replaced by 2 Br, on bare monoclinic WO₃(001)", "coverage": "4 exchanges in the cell, which is 3.7 per nm², or 2 for each (1×1) cell of the unreconstructed face", "series": "The coverage changes, through 1, 2, 3, 4 and 6 in the cell.", "method": "Plane-wave PAW DFT in our DFT code, with a smooth cutoff centred on 570 eV, a Γ-centred 2×2 mesh, a dipole correction, and Gaussian smearing of 0.02 eV, extrapolated to zero. Slabs and gases were relaxed in r²SCAN+rVV10. RPBE, rev-vdW-DF2 and HSE06 are single points on the r²SCAN+rVV10 structures and lattice, and of those only rev-vdW-DF2 has dispersion. The cell keeps the untreated lattice, so a modified layer can be strained. Energies have no zero-point, thermal or spin–orbit terms, and none is a barrier. Each slab's energy had a search for lower electronic states, spin-polarised ones included (a lighter one in HSE06). Each gas is the lowest of a few shapes, in each functional's own lowest spin, which needn't be the measured ground state.", "starting_surface": "W₃₂O₉₆, over 108.5 Å². The slab was cut from the bulk crystal, with 4 layers of octahedra, of which the lowest 2 are held. Half of the outer W keep their upright O. Its back is bare and relaxed. The crystal's relaxed lattice is up to 2.5% from the measured one (Acta Cryst. B 25, 1420), and the slab's W planes lie 3 to 4% further apart than in that relaxed crystal.", "search": "Basin hopping with short anneals, on the learned potentials PET-MAD-XS and PET-MAD-S (1.6), which have no spin, tried 10,314 structures, with the added atoms on the surface, in its bonds and beneath it. The lowest structures at a neighbouring coverage (after a further search) and with other added elements were also tried here, first on a learned potential. The structure shown was missed by this coverage's own search, and made from the lowest with another element in the added one's place. The surface's own atoms could move, but none was added or lost beyond the exchange, which fixes only the net composition. A structure didn't count if a molecule had come off, if two like added atoms had bonded, if one lay among the held atoms, or if it stood over 6 Å above the starting top. DFT calculated 17 of them and relaxed 10, with PET-MAD-S choosing the optimiser's steps. The lowest in this cell needn't be the real surface's form, nor one that it can reach.", "known_errors": "This surface's values haven't been checked against measurements. On elemental metals, r²SCAN+rVV10 overbound 14 measured adatoms by a mean 12% of their bonds (0.41 eV), and RPBE erred by 5%. Against nine measured enthalpies of reactions among main-group gases, the bare electronic energies were off by a mean 2% (0.16 eV) in r²SCAN+rVV10, 8% in RPBE, 5% in rev-vdW-DF2 and 2% in HSE06. Against four of tungsten's fluorides, which also lack spin–orbit coupling, r²SCAN+rVV10 overbound by a mean 7% (0.9 eV). Removal energies haven't been checked against measurements, and aren't etch rates. They can jump by several eV between coverages, with how well the hole heals. Of about 1,600 whose remaining atoms another calculation also reached, a fifth were over 10% lower with the rest in its lowest known form. RPBE's removal energies can be far below the others'. In one test each on Si, TiN and HfO₂, relaxing the slabs in RPBE at its own volume raised them by 1, 5 and 19% (up to 0.65 eV), which closed under a fifth of that difference. A second search, twice as hard and from another seed, ended over 0.05 eV a cell above or below the first in 3 of 78 plain overlayers, and in 33 of 76 rebuilt layers. Those 33 differed by a median 3% of the mean reaction energy (0.04 eV), and four by over 10%. On the same structures and one k-point, VASP differed from our DFT code by a mean 0.7% in both 173 reaction energies (0.01 eV) and 100 removal energies (0.03 eV).", "lowest_structure_in_r²SCAN+rVV10": "The added atoms lie on the surface, and break none of its back bonds.", "reaction_energies_eV (negative is downhill)": [{"reaction": "O(surface) + 2 HBr(g) → 2 Br(surface) + H₂O(g)", "mean_from_the_starting_surface": {"r²SCAN+rVV10": -0.89, "RPBE": 0.28, "rev-vdW-DF2": -0.76, "HSE06": -0.28}, "methods_on_its_sign": "they disagree, though the two with dispersion agree", "mean_from_3_to_4_in_the_cell": {"r²SCAN+rVV10": -1.22, "RPBE": 0.06, "rev-vdW-DF2": -1.1, "HSE06": -0.59}}, {"reaction": "O(surface) + Br₂(g) → 2 Br(surface) + 1/2 O₂(g)", "mean_from_the_starting_surface": {"r²SCAN+rVV10": 0.55, "RPBE": 1.69, "rev-vdW-DF2": 0.78, "HSE06": 1.25}, "methods_on_its_sign": "they agree"}], "taking_off_an_atom": {"about": "The energy to take one atom of the surface into the gas, alone or with ligands from within 5 Å. PET-MAD-S ranked up to 12 unlike atoms that have enough within that reach, mostly with only their own and the nearest others, and DFT relaxed what the easiest of those left behind. That had no further search, so each value is an upper bound on its reaction's energy in this cell. A lone atom was taken from a modified site. Bonds and moves are net changes, since a like atom can drop into the hole. Only these products were tried.", "from_this_surface": [{"leaves_as": "WO₂Br₂(g)", "its_unpaired_electrons_in_r²SCAN+rVV10": 0, "energy_eV": {"r²SCAN+rVV10": 4.05, "RPBE": 0.54, "rev-vdW-DF2": 3.54, "HSE06": 2.41}, "methods_on_the_sign": "they agree", "bonds_cut": {"W–O": 5, "W–Br": 1}, "its_ligands": "It had 3 of its 4 ligands, and took 1 from other atoms.", "atoms_tried": 4, "largest_move_of_the_rest_Å": 1.46}]}, "the_modified_layer": {"about": "All in r²SCAN+rVV10, as means over each group. For the surface's own atoms, two numbers are the values before and after the modification. Bonds are judged by distance. A back bond joins two of the starting surface's atoms, other than H and terminal groups, and counts as broken once it's 25% longer or another atom has gone into it. ICOHP (more negative for a stronger covalent bond, and not a bond energy) and the bond order ICOBI come from our DFT code's own, still provisional projection, and compare only between bonds of the same elements. Bader's charges are left out where their basins are in doubt. Löwdin's depend on the projection, and show only trends.", "added_atoms": [{"atoms": "8 Br, bonded to 1 W", "height_over_those_Å": 2.46, "Bader_charge_e": -0.38, "Löwdin_charge_e": -0.18, "Br–W": {"length_Å": 2.475, "range_Å": [2.38, 2.57], "ICOHP_eV": -4.44, "ICOBI": 0.87}}], "lowest_and_highest_added_atom_over_the_starting_top_Å": [0.18, 0.37], "mean_distance_to_the_nearest_like_added_atom_Å": {"Br": 3.52}, "the_surface's_atoms": [{"atoms": "8 W, bonded to 1 Br of the added atoms", "rise_Å": -0.15, "Bader_charge_e": [3.12, 3.01], "change_of_Löwdin_charge_e": -0.16, "back_bonds_an_atom": {"before": 5.0, "kept": 5.0}, "kept_back_bonds": {"to": "O", "length_Å": [1.929, 1.906], "ICOHP_eV": [-6.62, -6.85], "ICOBI": [0.837, 0.868]}}], "broken_back_bonds_in_the_cell": 0}, "levels_eV": {"about": "The edges are the highest filled and lowest empty levels on the mesh, from the vacuum over the top face. The whole slab's are often states of its untreated back, so the upper half's take only levels with a third or more of their weight above about the starting slab's middle, and can jump by 1 eV or more as a level crosses that share. They are a thin slab's, which may be surface states, and aren't the bulk's ionisation energy or electron affinity.", "edges": {"r²SCAN+rVV10": {"before": {"whole_slab": [-8.25, -6.91], "upper_half": [-8.25, -6.83]}, "after": {"whole_slab": [-7.25, -6.97], "upper_half": [-7.25, -6.22]}}, "HSE06": {"before": {"whole_slab": [-9.0, -6.79], "upper_half": [-9.0, -6.71]}, "after": {"whole_slab": [-7.67, -6.9], "upper_half": [-7.67, -6.12]}}}, "rise_of_the_vacuum_level_over_the_held_atoms'_potential": {"r²SCAN+rVV10": 0.04, "RPBE": 0.0, "rev-vdW-DF2": -0.13, "HSE06": 0.09}}, "other_structures": {"others_that_r²SCAN+rVV10_relaxed_to_within_0.01_to_0.2_eV_a_cell": 7, "some_with_other_sites_or_bonds (which needn't be the next lowest)": [{"r²SCAN+rVV10_energy_above_this_one_eV_a_cell": 2.59, "added_atoms": "7 Br bonded to 1 W; 1 Br bonded to 2 W, with at least one of those over 0.6 Å above it. Broken bonds of the surface's own: 12. New ones: 11."}]}, "structure": {"about": "Relaxed in r²SCAN+rVV10, in Cartesian Å, and without its 100 deepest atoms.", "cell": [[10.416, 0.0, 0.0], [-0.042, 10.416, 0.0], [0.0, 0.0, 35.0]], "added": ["Br 1.59 3.48 18.21", "Br 6.78 8.69 18.21", "Br 1.69 8.60 18.21", "Br 6.92 3.39 18.21", "Br 4.28 6.23 18.03", "Br 9.51 1.02 18.03", "Br 9.58 6.12 18.02", "Br 4.39 0.92 18.02"], "others": ["W 6.84 3.72 15.85", "W 1.61 8.93 15.85", "W 1.87 3.56 15.85", "W 7.05 8.76 15.85", "O 7.92 5.14 15.81", "O 2.70 10.35 15.81", "O 5.29 4.60 15.78", "O 0.06 9.80 15.78", "O 2.69 5.15 15.78", "O 7.88 10.36 15.78", "O 8.50 7.73 15.77", "O 3.31 2.53 15.77", "O 0.68 2.02 15.53", "O 5.87 7.23 15.53", "O 8.44 2.57 15.51", "O 3.21 7.78 15.51", "O 5.35 9.75 15.51", "O 0.16 4.55 15.51", "O 0.67 7.22 15.48", "O 5.90 2.02 15.48", "W 4.28 6.33 15.46", "W 9.51 1.12 15.46", "W 9.66 6.10 15.46", "W 4.47 0.89 15.46"]}, "run_times": ["r²SCAN+rVV10 relaxation of the starting surface in our DFT code, with other functionals' single points (128 atoms): 674 s on 16 vCPUs (AMD EPYC).", "r²SCAN+rVV10 relaxations of a gas in our DFT code, with other functionals' single points, 5 runs (2 to 5 atoms): 143 to 800 s each on 8 vCPUs (AMD EPYC, AMD EPYC 9755).", "relaxations with the treatment undone, on the learned potential PET-MAD-S (1.6): 125 s on 16 vCPUs (Intel Xeon 6975P-C).", "HSE06 single points in our DFT code, from r²SCAN+rVV10's states, 2 runs (128 to 132 atoms): 51 to 89 s each on one H100.", "basin hopping on the learned potentials PET-MAD-XS and PET-MAD-S (1.6), 3 runs (132 atoms): 2,133 to 2,767 s each on 16 vCPUs (AMD EPYC).", "r²SCAN+rVV10 relaxations of a coverage's candidates in our DFT code, with other functionals' single points, 2 runs (132 atoms): 3,292 to 6,464 s each on 16 vCPUs (AMD EPYC, Intel Xeon Platinum 8488C).", "relaxations with a learned potential, and not DFT (132 atoms): 4 s on one shared H100.", "r²SCAN+rVV10 relaxations of the surfaces that products leave behind, in our DFT code, with other functionals' single points (127 atoms): 6,459 s on 16 vCPUs (Intel Xeon Platinum 8488C)."]}